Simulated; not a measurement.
{"material": "amorphous SiO₂/largely crystalline HfO₂ with an oxide layer of 75% Ce and 25% Gd", "family": "dipole layers between amorphous silica and largely crystalline hafnia", "design": {"dopant": "Ce", "codopant": "Gd", "share": 25}, "added_cations_1e14_per_cm2": {"Ce": 5.44, "Gd": 1.81}, "method": "Learned potentials made this structure. NEP89 quenched the two films, and PET-MAD relaxed them, and then, with every mass set to 25 u, melted the middle of the stack at 5000 K, held it at 3200 K for 4.5 ps, cooled it to 1400 K in 9 ps and then to 100 K, and relaxed it. r²SCAN in VASP at 420 eV (PAW, Γ point, dipole correction) then relaxed it for up to 12 steps, towards 0.12 eV/Å. Atoms tagged 0 stayed where the potentials put them, and those tagged 2 moved as one body. A threshold shift is the vacuum step of a blank, which is the same stack with a layer of HfO₂, less this stack's. The learned potential is poor for open 4f shells, so it melted Y in place of Gd, and only the DFT relaxation tells the two apart. There Gd is trivalent, with its 4f electrons held in the core, so their levels are left out of the gap. Our DFT code has no PAW file of Eu, Gd or Yb with 4f in the core, so VASP calculated these cells. The undoped ones are our DFT code's.", "check_against_measurements": "This method missed its check: for six elements, differences between mean shifts were 0.32 V off, where 0.25 was allowed and predicting no change gives 0.44. That supports a large change's direction, and not its size. The other quantities are unchecked. No measured shift was compared for Ce. Measured with Gd alone, in other stacks: about −0.35 V from a cap of unknown dose, though +0.11 V without the gate's silicon overlayer (Caraveo-Frescas et al., Applied Physics Letters, 2012).", "limits": "There is no silicon channel, gate metal or fixed charge, and the layer was put at the interface by hand. The potentials have no explicit long-range electrostatics. PET-MAD's energies favour large dipoles more than r²SCAN's do, so it probably exaggerates differences between layers. The slab's free faces can set its gap. The melt's height is fixed by an assumed volume for each oxide, which the added thickness mostly repeats.", "note": "This is one small glass. Its step scatters from glass to glass by 0.6 to 1.2 V, depending on the layer, so only the mean of many is a prediction. A state's shares are of its weight inside VASP's PAW spheres, and another division would give other shares.", "zero_of_the_shifts": "The blank only adds HfO₂ to HfO₂, which should shift nothing, yet its vacuum step lies 0.26 ± 0.05 V from that of the stack with no layer, for an unknown cause. So the zero of these shifts is unsure by about that much, and those from the blank were mostly more negative than the measured ones.", "threshold_shift_of_all_cells_V": {"mean": -0.508, "standard_error": 0.065, "cells": 121, "mean_from_the_stack_with_no_layer": -0.233}, "r2SCAN": {"vacuum_step_hafnia_less_silica_eV": -1.078, "slab_gap_eV": 1.596, "highest_filled_state_shares": {"Si": 0.0, "O": 0.87, "Hf": 0.01, "Gd": 0.0, "Ce": 0.11}, "lowest_empty_state_shares": {"Si": 0.0, "O": 0.01, "Hf": 0.0, "Gd": 0.0, "Ce": 0.99}, "threshold_shift_V": -0.082, "largest_force_left_eV_per_angstrom": 0.098, "dopants": {"Ce": {"effective_coordination_number": 5.26, "oxygen_bond_angstrom": 2.241, "share_of_its_oxygens_on_Si": 0.25, "share_of_its_oxygens_on_Hf": 0.62}, "Gd": {"effective_coordination_number": 5.78, "oxygen_bond_angstrom": 2.38, "share_of_its_oxygens_on_Si": 0.55, "share_of_its_oxygens_on_Hf": 0.27}}, "Si_O_Si_bridges": 42, "oxygens_on_one_Si": 12, "O_O_bonds": 0}, "structure_from_the_learned_potentials": {"cell_angstrom": [10.5, 10.5, 30.0], "elements": "Si Si O O Si O Si O Si Si O O O O O O Si O O Si O O Si O O O O O Si O O O O Si O O Si Si O O Si O Si Si O O Si Si O O O O O O Si O O O O O O O Si O O Si O Si Si O O Si O O O O O O Hf O Hf O O O Hf O O O O O O O Hf O O Hf O O O Hf O Hf Hf Hf Hf O Hf O Hf Hf O Hf O O O O O Hf O O Hf Hf O O Hf Hf O O O O O O O O O Hf Hf O O O Hf O Hf Hf O Gd O O O O O O O O O Ce Gd Ce O O Ce Ce O O Ce O Ce", "tags": "01010000111000011101111001001111111001100001110001010110001110011110111022211112211121111122122211112122122121122121211221212111121112221121111211111111111111111111111", "positions_angstrom": [[4.026, 0.804, 6.287], [8.862, 4.544, 10.548], [7.85, 9.579, 5.441], [8.16, 5.859, 9.926], [6.425, 9.243, 6.198], [7.815, 1.216, 8.654], [9.622, 6.257, 6.116], [5.628, 2.714, 8.934], [4.947, 8.041, 10.933], [2.751, 2.587, 10.718], [6.739, 8.246, 18.437], [0.784, 2.546, 5.596], [5.471, 4.987, 5.647], [0.204, 5.222, 5.415], [9.85, 6.064, 7.734], [6.241, 7.612, 10.031], [6.95, 2.122, 9.685], [1.926, 10.035, 9.843], [6.724, 6.075, 7.708], [6.72, 6.239, 9.332], [10.218, 4.34, 9.703], [3.581, 3.898, 10.285], [2.128, 4.232, 12.888], [9.876, 7.841, 5.769], [8.093, 5.905, 5.606], [4.791, 9.657, 10.711], [2.8, 4.302, 5.535], [1.184, 4.244, 7.608], [4.704, 10.425, 16.959], [6.411, 1.245, 10.922], [1.476, 6.232, 9.438], [2.118, 2.021, 9.358], [7.869, 9.824, 12.535], [4.749, 4.05, 9.202], [5.688, 5.138, 9.875], [3.598, 0.368, 7.82], [8.024, 10.09, 8.564], [2.31, 6.708, 10.738], [5.425, 0.259, 13.066], [4.524, 2.376, 6.13], [1.084, 0.961, 5.899], [5.212, 10.276, 5.814], [9.383, 9.387, 6.01], [8.951, 9.23, 11.494], [6.354, 8.975, 14.617], [3.824, 1.537, 11.319], [1.238, 4.073, 5.996], [2.177, 0.593, 8.609], [4.113, 4.438, 7.788], [0.538, 0.077, 15.673], [6.049, 7.687, 5.8], [3.72, 7.238, 10.2], [2.629, 0.649, 5.418], [8.336, 9.478, 10.009], [6.872, 10.242, 13.748], [6.734, 9.429, 7.8], [9.28, 9.691, 7.616], [1.032, 0.646, 7.487], [7.894, 3.244, 10.35], [1.612, 3.107, 11.752], [1.555, 7.986, 11.462], [10.432, 10.447, 5.317], [4.257, 4.004, 6.23], [6.265, 0.109, 17.191], [10.235, 2.393, 14.469], [1.47, 9.658, 11.396], [10.388, 10.036, 11.562], [0.467, 5.274, 8.628], [5.073, 0.537, 11.497], [9.236, 7.696, 11.888], [2.315, 10.213, 12.671], [6.55, 6.152, 6.113], [5.433, 9.83, 23.871], [7.898, 8.411, 22.528], [2.883, 9.954, 23.984], [1.344, 8.591, 18.03], [1.341, 3.071, 20.255], [0.107, 1.228, 21.922], [5.157, 1.317, 19.97], [10.406, 9.982, 24.027], [9.734, 1.407, 23.674], [9.095, 1.276, 17.968], [0.117, 8.28, 21.956], [3.969, 10.067, 20.157], [9.501, 4.745, 23.541], [9.118, 5.317, 14.691], [0.747, 6.551, 16.284], [4.072, 6.82, 19.451], [9.331, 3.055, 19.861], [0.19, 4.805, 21.922], [2.994, 6.611, 23.912], [7.922, 4.559, 22.357], [7.937, 9.866, 18.214], [0.498, 3.07, 23.82], [8.367, 6.437, 24.002], [6.654, 10.015, 22.301], [7.236, 6.382, 16.636], [9.295, 8.027, 18.067], [5.319, 4.999, 21.871], [9.258, 1.134, 15.815], [5.462, 1.355, 22.065], [5.25, 8.41, 19.765], [4.138, 8.294, 23.422], [1.827, 3.066, 22.295], [0.01, 8.594, 16.099], [2.65, 8.32, 22.008], [1.539, 10.017, 22.378], [1.33, 8.225, 14.435], [4.189, 1.107, 23.675], [10.348, 1.279, 19.771], [1.265, 9.93, 20.331], [9.56, 8.086, 23.579], [0.307, 6.497, 23.883], [5.357, 8.344, 21.809], [2.728, 4.859, 22.067], [1.788, 2.934, 16.28], [5.715, 1.798, 24.683], [5.064, 5.05, 19.779], [9.219, 7.877, 14.716], [8.585, 3.017, 24.383], [6.864, 6.386, 22.484], [0.059, 4.857, 19.803], [7.973, 0.927, 22.953], [4.261, 3.127, 20.031], [4.257, 4.994, 23.576], [7.845, 6.492, 18.631], [9.257, 4.938, 18.112], [8.744, 9.75, 16.396], [1.272, 6.594, 20.213], [3.414, 3.071, 23.745], [1.325, 1.169, 18.421], [6.555, 6.635, 20.356], [6.725, 2.025, 19.15], [5.486, 6.823, 23.858], [2.668, 1.202, 22.153], [1.621, 6.521, 22.314], [8.055, 3.176, 18.256], [9.256, 6.527, 20.154], [5.946, 4.35, 24.363], [1.332, 4.806, 18.182], [2.512, 10.094, 18.747], [9.293, 9.985, 19.82], [10.491, 8.181, 19.74], [6.775, 2.864, 23.443], [6.544, 10.134, 20.265], [3.696, 8.772, 14.078], [4.136, 9.064, 17.789], [8.472, 3.066, 16.256], [3.094, 3.293, 13.737], [6.686, 4.756, 13.927], [9.185, 4.661, 12.11], [3.808, 7.18, 15.678], [4.02, 4.767, 17.942], [4.867, 7.76, 12.509], [3.845, 0.039, 15.588], [2.674, 3.096, 18.22], [1.937, 1.535, 14.507], [2.908, 6.693, 17.356], [2.337, 5.633, 11.973], [1.081, 4.875, 13.949], [7.169, 6.822, 14.756], [0.119, 4.509, 16.074], [7.658, 0.994, 14.476], [6.732, 4.688, 18.75], [0.085, 6.835, 13.359], [4.015, 1.074, 18.034], [8.201, 3.517, 13.761]]}, "structure_after_r2SCAN": {"cell_angstrom": [10.5, 10.5, 30.0], "elements": "Si Si O O Si O Si O Si Si O O O O O O Si O O Si O O Si O O O O O Si O O O O Si O O Si Si O O Si O Si Si O O Si Si O O O O O O Si O O O O O O O Si O O Si O Si Si O O Si O O O O O O Hf O Hf O O O Hf O O O O O O O Hf O O Hf O O O Hf O Hf Hf Hf Hf O Hf O Hf Hf O Hf O O O O O Hf O O Hf Hf O O Hf Hf O O O O O O O O O Hf Hf O O O Hf O Hf Hf O Gd O O O O O O O O O Ce Gd Ce O O Ce Ce O O Ce O Ce", "tags": "01010000111000011101111001001111111001100001110001010110001110011110111022211112211121111122122211112122122121122121211221212111121112221121111211111111111111111111111", "positions_angstrom": [[4.026, 0.804, 6.287], [8.874, 4.528, 10.513], [7.85, 9.579, 5.441], [8.155, 5.825, 9.89], [6.425, 9.243, 6.198], [7.815, 1.216, 8.654], [9.622, 6.257, 6.116], [5.628, 2.714, 8.934], [4.957, 8.042, 10.884], [2.732, 2.596, 10.706], [6.537, 8.294, 18.22], [0.784, 2.546, 5.596], [5.471, 4.987, 5.647], [0.204, 5.222, 5.415], [9.85, 6.064, 7.734], [6.251, 7.611, 10.0], [6.947, 2.115, 9.681], [1.859, 10.025, 9.817], [6.724, 6.075, 7.708], [6.718, 6.226, 9.32], [10.221, 4.301, 9.669], [3.557, 3.907, 10.276], [2.118, 4.263, 12.882], [9.876, 7.841, 5.769], [8.093, 5.905, 5.606], [4.757, 9.65, 10.635], [2.8, 4.302, 5.535], [1.184, 4.244, 7.608], [4.505, 10.484, 16.777], [6.4, 1.226, 10.908], [1.45, 6.245, 9.445], [2.099, 2.02, 9.355], [7.758, 9.722, 12.542], [4.741, 4.049, 9.203], [5.676, 5.14, 9.88], [3.598, 0.368, 7.82], [8.024, 10.09, 8.564], [2.298, 6.726, 10.728], [5.318, 0.219, 12.999], [4.524, 2.376, 6.13], [1.084, 0.961, 5.899], [5.212, 10.276, 5.814], [9.383, 9.387, 6.01], [8.862, 9.188, 11.487], [6.205, 9.004, 14.615], [3.807, 1.539, 11.274], [1.238, 4.073, 5.996], [2.177, 0.593, 8.609], [4.113, 4.438, 7.788], [0.383, 0.126, 15.532], [6.049, 7.687, 5.8], [3.708, 7.24, 10.188], [2.629, 0.649, 5.418], [8.276, 9.49, 10.014], [6.748, 10.233, 13.712], [6.734, 9.429, 7.8], [9.28, 9.691, 7.616], [1.032, 0.646, 7.487], [7.888, 3.227, 10.382], [1.609, 3.087, 11.775], [1.542, 8.0, 11.457], [10.432, 10.447, 5.317], [4.257, 4.004, 6.23], [6.064, 0.181, 17.018], [10.012, 2.363, 14.218], [1.384, 9.662, 11.354], [10.3, 9.988, 11.582], [0.467, 5.274, 8.628], [5.037, 0.526, 11.428], [9.145, 7.64, 11.802], [2.226, 10.288, 12.588], [6.55, 6.152, 6.113], [5.193, 9.88, 23.624], [7.658, 8.46, 22.282], [2.643, 10.003, 23.737], [1.136, 8.635, 17.834], [1.122, 3.118, 20.027], [-0.132, 1.276, 21.683], [4.947, 1.357, 19.743], [10.166, 10.031, 23.78], [9.494, 1.456, 23.428], [8.883, 1.322, 17.789], [-0.116, 8.318, 21.718], [3.749, 10.108, 19.944], [9.262, 4.794, 23.295], [8.963, 5.34, 14.531], [0.57, 6.617, 16.119], [3.852, 6.88, 19.231], [9.13, 3.096, 19.64], [-0.042, 4.856, 21.686], [2.754, 6.661, 23.665], [7.683, 4.608, 22.111], [7.729, 9.897, 18.002], [0.258, 3.12, 23.574], [8.127, 6.486, 23.755], [6.414, 10.065, 22.054], [7.062, 6.395, 16.422], [9.086, 8.056, 17.854], [5.09, 5.049, 21.628], [9.126, 1.172, 15.663], [5.222, 1.404, 21.819], [5.037, 8.455, 19.541], [3.898, 8.343, 23.176], [1.588, 3.116, 22.048], [-0.157, 8.645, 15.937], [2.41, 8.37, 21.762], [1.299, 10.066, 22.131], [1.212, 8.29, 14.338], [3.95, 1.156, 23.428], [10.124, 1.308, 19.554], [1.029, 9.97, 20.106], [9.32, 8.135, 23.332], [0.067, 6.546, 23.636], [5.121, 8.401, 21.573], [2.488, 4.908, 21.821], [1.473, 2.932, 16.119], [5.475, 1.847, 24.436], [4.843, 5.1, 19.547], [9.1, 7.882, 14.569], [8.345, 3.066, 24.136], [6.624, 6.435, 22.238], [-0.172, 4.908, 19.589], [7.733, 0.976, 22.706], [4.059, 3.171, 19.791], [4.017, 5.044, 23.33], [7.621, 6.539, 18.4], [9.033, 4.979, 17.926], [8.581, 9.808, 16.211], [1.042, 6.638, 19.971], [3.174, 3.12, 23.499], [1.123, 1.2, 18.24], [6.313, 6.691, 20.116], [6.528, 2.078, 18.97], [5.246, 6.872, 23.612], [2.428, 1.252, 21.907], [1.381, 6.57, 22.067], [7.845, 3.219, 18.069], [9.024, 6.575, 19.939], [5.706, 4.399, 24.116], [1.107, 4.836, 17.982], [2.293, 10.128, 18.55], [9.074, 10.014, 19.592], [10.262, 8.218, 19.525], [6.535, 2.913, 23.197], [6.316, 10.18, 20.021], [3.582, 8.794, 13.967], [3.926, 9.113, 17.577], [8.345, 3.108, 16.077], [3.114, 3.369, 13.731], [6.572, 4.824, 13.642], [9.228, 4.689, 12.059], [3.68, 7.165, 15.506], [3.786, 4.832, 17.742], [4.931, 7.766, 12.464], [3.659, 0.116, 15.403], [2.462, 3.118, 18.032], [1.773, 1.547, 14.284], [2.689, 6.721, 17.169], [2.311, 5.656, 11.965], [0.986, 4.834, 13.891], [7.031, 6.849, 14.506], [-0.103, 4.549, 15.96], [7.505, 1.029, 14.366], [6.52, 4.726, 18.55], [0.011, 6.803, 13.275], [3.798, 1.119, 17.849], [8.07, 3.511, 13.587]]}, "run_times": ["melt and quench of 2 cells with the learned potential PET-MAD, 64 runs (167 atoms): 2,707 to 6,148 s each on 4 vCPUs (AMD EPYC, Intel Xeon).", "r²SCAN relaxation in VASP, 127 runs (167 atoms): 1,610 to 22,745 s each on 16 vCPUs (AMD EPYC, Intel Xeon).", "HSE06 single point in VASP, 4 runs (167 atoms): 1,684 to 2,945 s each on 16 vCPUs (AMD EPYC, Intel Xeon).", "r²SCAN relaxation in VASP, with no result as it passed its time limit: 24,004 s on 16 vCPUs (Intel Xeon)."]}